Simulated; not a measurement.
{"formula": "Sr3PdIn3Ge2", "space_group": "P-62m", "property": "relaxed structure and formation energy", "method": {"name": "r²SCAN", "program": "dft", "known_error": "On alloys and other crystals with few anions or none in our tests, it missed measured formation enthalpies by 0.05 eV per atom and volumes by 1.5% on average. Its competing phases and elements may have used any of our builds. Put on one zero, their energies agreed within 0.13 meV per atom in nine of ten, but about one magnetic run in fifty ended in another state."}, "notes": ["A learned potential took the relaxation's first steps, and DFT finished it. No distortion of lower symmetry was looked for, except any that an order of spins or orbitals brings, so the crystal may be unstable against one.", "The hull is built from a list of measured and predicted phases of these elements, in the same method. Most of those were relaxed by a learned potential and then loosely by DFT, which in a few left the potential's cell as it was.", "In our tests the cohesive energies of 22 transition metals missed by 0.4 eV per atom on average, and a compound carries its elements' errors in proportion.", "The states at the Fermi level are averaged over about 0.1 eV.", "Our list of phases has no other structure of this formula, so none was compared."], "values": {"formation_energy_eV_per_atom": -0.661, "energy_above_hull_meV_per_atom": 33, "cohesive_energy_eV_per_atom": 3.38, "band_gap_eV": 0.0, "states_at_fermi_level_per_eV_per_atom": 0.39, "unenhanced_sommerfeld_coefficient_mJ_per_K2_per_mol_of_atoms": 0.91, "density_g_per_cm3": 6.2, "volume_Å3_per_atom": 25.57, "magnetic_order": "none", "dimensions_of_bonding": 3, "is_polar": false, "nearest_neighbours_Å": {"In–Ge": 2.94, "Pd–In": 2.94, "Sr–Pd": 3.15}, "neighbours": {"Sr": "1 Pd at 3.15 Å, 4 Ge at 3.25 Å, 6 In (2 at 3.49 and 4 at 3.59 Å) and 4 Sr at 3.93 Å", "Pd": "6 In at 2.94 Å and 3 Sr at 3.15 Å", "In": "2 Pd at 2.94 Å, 2 Ge at 2.94 Å, 2 In at 3.11 Å and 6 Sr (2 at 3.49 and 4 at 3.59 Å)", "Ge": "3 In at 2.94 Å and 6 Sr at 3.25 Å"}, "lowest_mixture_of_other_formulas": [{"formula": "SrIn2", "space_group": "P6_3/mmc", "share_of_atoms": 0.5, "formation_energy_eV_per_atom": -0.621, "structure_is_from": "the Materials Project"}, {"formula": "Sr2PdGe3", "space_group": "Fmmm", "share_of_atoms": 0.333, "formation_energy_eV_per_atom": -0.753, "structure_is_from": "Alexandria"}, {"formula": "SrPdGe", "space_group": "P2_1/c", "share_of_atoms": 0.167, "formation_energy_eV_per_atom": -0.797, "structure_is_from": "Alexandria"}], "energy_above_that_mixture_meV_per_atom": 33}, "structure": {"cell": {"a": 7.551, "c": 4.66}, "sites": [["Sr", "3f", 0.4171, 0, 0], ["Pd", "1a", 0, 0, 0], ["In", "3g", 0.7619, 0, 0.5], ["Ge", "2d", "1/3", "2/3", 0.5]], "relaxed_in": "r²SCAN", "before_relaxation": {"source": "a calculated one from the Alexandria database", "space_group": "P-62m", "cell": {"a": 7.602, "c": 4.704}, "sites": [["Sr", "3f", 0.4164, 0, 0], ["Pd", "1a", 0, 0, 0], ["In", "3g", 0.7618, 0, 0.5], ["Ge", "2d", "1/3", "2/3", 0.5]]}}, "notes_on_the_results": {"notes": ["The formation energy is relative to fcc Sr (ferromagnetic in r²SCAN, unlike the real metal; the moments lower that metal by about 8 meV per Sr atom), fcc Pd (ferromagnetic in r²SCAN, unlike the real metal; the moments lower that metal by about 10 meV per Pd atom), tetragonal In and diamond Ge.", "No lower state came from starting with parallel or opposed spins."]}, "run_times": {"relaxation_and_ground_state": ["The learned potential PET-MAD, first guess at the structure, which DFT may not use (9 atoms): 10 s on 4 vCPUs (AMD EPYC).", "r²SCAN single point, 9 runs: from 12 s (9 atoms, 200 k-points, light settings) to 38 s (18 atoms, 100 k-points, spin-polarised, light settings) on 4 vCPUs (AMD EPYC), summing to 3.1 min.", "r²SCAN single point (18 atoms, 144 k-points, spin-polarised, light settings): 33 s on 16 vCPUs (AMD EPYC).", "r²SCAN relaxation (9 atoms, 200 k-points, 4 steps): 22 s on 4 vCPUs (AMD EPYC).", "r²SCAN relaxation (9 atoms, 539 k-points, 4 steps): 14 s on 16 vCPUs (AMD EPYC).", "r²SCAN single point with band energies (9 atoms, 243 k-points, bands at 108 k-points): 14 s on 16 vCPUs (AMD EPYC).", "Together these used 31 vCPU-minutes."]}}